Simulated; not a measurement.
{"formula": "Sr2ZnO3", "space_group": "Immm", "property": "dielectric response", "method": {"name": "r²SCAN perturbation theory, at 0 K", "program": "dft", "known_error": "In our tests against measurements, in r²SCAN, electronic permittivities of main-group and closed-shell compounds were typically 4% too high (65 crystals)."}, "notes": ["In our tests on crystals that have gaps under 1.5 eV and no Pb or Bi, the electronic permittivity was up to 40% off.", "The indices and the reflectance, at normal incidence, hold well below the gap and above the vibrations, and the polarisability is by Clausius and Mossotti's relation. A single permittivity is a mean over directions, and the single index and the reflectance follow from the mean electronic permittivity. The principal indices are listed lowest first, and the birefringence is their spread.", "Tensors have x along a and y in the plane of a and b, and a Born tensor is that of the atom at its site's listed position, with a row for each direction of the field. An element's sites are numbered in the structure's order.", "The listed frequencies are harmonic, at Γ and transverse, with each degenerate set given once, and a negative one is imaginary. Stability away from Γ wasn't calculated.", "The remaining notes are on the crystal's structure and ground state.", "The gap of an oxide of Zn, Cd, In or tetravalent Sn in r²SCAN is often half the real one."], "caution": "Some of these results are doubtful; see the notes after them.", "structure": {"cell": {"a": 3.478, "b": 3.977, "c": 12.941}, "sites": [["Sr", "4i", 0, 0, 0.3501], ["Zn", "2a", 0, 0, 0], ["O", "2d", 0.5, 0, 0.5], ["O", "4i", 0, 0, 0.1571]], "relaxed_in": "r²SCAN", "starting_structure": "a calculated one from the Open Quantum Materials Database"}, "values": {"static_permittivity": null, "electronic_permittivity": 4.03, "ionic_permittivity": null, "refractive_index": 2.01, "principal_refractive_indices": [1.927, 2.038, 2.055], "birefringence": 0.128, "reflectance_below_the_gap": 0.112, "electronic_polarisability_Å3_per_formula_unit": 10.7, "static_permittivity_tensor": null, "electronic_permittivity_tensor": [[3.71, 0, 0], [0, 4.15, 0], [0, 0, 4.22]], "born_charges_e": [{"site": "Sr", "mean": 2.41, "tensor": [[2.5, 0, 0], [0, 2.3, 0], [0, 0, 2.44]]}, {"site": "Zn", "mean": 1.91, "tensor": [[0.61, 0, 0], [0, 2.71, 0], [0, 0, 2.41]]}, {"site": "O1", "mean": -2.15, "tensor": [[-1.7, 0, 0], [0, -2.75, 0], [0, 0, -2.0]]}, {"site": "O2", "mean": -2.29, "tensor": [[-1.96, 0, 0], [0, -2.28, 0], [0, 0, -2.64]]}], "infrared_active_frequencies_cm-1": [-69, 146, 167, 205, 251, 269, 307, 445, 531], "permittivity_that_each_adds": null, "other_optical_frequencies_cm-1": [112, 130, 182, 197, 302, 456], "highest_polar_longitudinal_frequency_cm-1": 593}, "ground_state": {"method": "r²SCAN", "program": "dft", "energy_above_hull_meV_per_atom": 90, "magnetic_order": "none"}, "notes_on_the_results": {"notes": ["The least direct gap is only 1.49 eV in r²SCAN, whose gaps are usually too narrow, so the electronic permittivity and the figures that grow with it may be too large. In our tests r²SCAN's ε∞ was 7% above measurement in GaAs, but 29% in Cu₂O, whose band edge has d states.", "The static permittivity is too unsure to count as a result. A vibration at Γ is imaginary, at 69i cm⁻¹, so in r²SCAN the crystal would distort, unless zero-point motion or heat holds it. The ions' response holds only at a minimum. Moving the atoms along the vibration at 69i cm⁻¹ would lower the space group to Imm2. From the electrons and the real vibrations alone, the static permittivity would be 11.7 along a, 14.6 along b and 12.4 along c, with a mean of 12.9. That leaves out a polar vibration that came out imaginary or at zero, so a real crystal's value may be far higher for a field along that vibration's dipole.", "The lowest optical vibration's kinetic energy is 99% O, and the highest one's 93% O.", "By site, the lowest vibration's kinetic energy is 51% O2 and 48% O1.", "The structure's symmetry forbids piezoelectricity.", "The remaining notes are on the crystal's structure and ground state.", "Another structure of this formula, one built by analogy with a form of Sr₂ZnS₃, in space group Pnma, lies 85 meV per atom below the crystal."]}, "run_times": {"this_property": ["r²SCAN DFPT Γ-point phonons, permittivity and Born charges with their ground state (6 atoms, 243 k-points, further k-points of its own for the field's response): 27 s on 16 vCPUs (Intel Xeon)."]}}